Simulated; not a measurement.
{"material": "amorphous Hf₈₀Ti₁₃Ta₇ oxide", "family": "optical oxide films and glasses", "design": {"base": "Hf", "second": "Ti", "second_percent": 13, "third": "Ta", "third_percent": 7, "fourth": null, "fourth_percent": 0}, "nominal_atomic_percent": {"Hf": 26.36, "O": 67.05, "Ta": 2.31, "Ti": 4.28}, "method": "One cell of this glass, which learned potentials quenched from the melt and DFT then relaxed. One cell's values scatter about the glass's. Springs kept the hot anions from pairing. So fast a quench leaves more disorder than a real glass has, and the composition may really crystallise or unmix. VASP then calculated the cells in r²SCAN+rVV10 at one k-point, without spin. A cell counts as relaxed if no force is over 0.15 eV/Å. A learned potential proposes how the ions follow a strain or a field, and directions in which it slides are pinned. That can leave one cell's modulus a fifth too high. The moduli are Voigt's averages, an upper bound. Neighbours are counted within 1.32 times the cation's usual distance to its three nearest anions, and their means are over the cations. The mean bond length averages each kind of bond's median. The formation energy is from the elements' crystals and molecules, whose runs had their own cutoff and k-meshes, with no correction. The electrons' responses are plain r²SCAN's. The spectrum is of independent electrons on a finer mesh, with the empty bands raised by HSE06's shift. Tauc's line is fitted where α is 30,000 to 200,000 per cm, and no gap is given where it ends well below the cells' lowest transitions. The index is at 633 nm, from ε∞ in a finite field, with that spectrum's dispersion.", "check_against_measurements": {"summary": "Against measurements on dense films and bulk glasses of oxides and oxynitrides, this method's mean error, and its root-mean-square error in a change, were: density 1% low and 5% (45 cases); Young's modulus 18% low and 21% (29 cases); index 1% high and 3% (34 cases); dielectric constant κ 3% low and 37% (76 cases); Tauc gap 13% low and 23% (31 cases, and 1 with no value). Over amorphous materials of all sorts, they were 1% high and 2% for 50 bond lengths, and 1% high and 13% for 53 coordination numbers. No formation energy or thermal conductivity was compared.", "properties": {"density": {"bar": "met", "least_change_taken_as_resolved": "12%"}, "Young's modulus": {"bar": "missed, with an error in a change of 21% (23% among films), against a bar of 11% and 64% for predicting no change", "least_change_taken_as_resolved": "26%"}, "refractive index": {"bar": "missed, with an error in a change of 4.1% among films, against a bar of 3.5% and 19% for predicting no change", "least_change_taken_as_resolved": "7%"}, "dielectric constant κ": {"bar": "missed, with an error in a change of 37% (45% among films), against a bar of 15% and 90% for predicting no change", "least_change_taken_as_resolved": "57%"}, "Tauc gap": {"bar": "missed, with an error in a change of 23%, against a bar of 9% and 39% for predicting no change", "least_change_taken_as_resolved": "26%"}, "mean bond length": {"bar": "missed, with an error in a change of 2.7% among films, against a bar of 2% and 22% for predicting no change", "least_change_taken_as_resolved": "4%"}, "mean coordination number": {"bar": "missed, with an error in a change of 13% (15% among films), against a bar of 10% and 69% for predicting no change", "least_change_taken_as_resolved": "17%"}}}, "atoms_in_the_cell": {"Hf": 26, "O": 67, "Ta": 2, "Ti": 5}, "density_g_per_cm3": 8.955, "youngs_modulus_gpa": 159.793, "mean_coordination": 6.394, "mean_bond_length_angstrom": 2.074, "formation_energy_ev_per_atom": -3.651, "static_dielectric_constant": 22.957, "refractive_index": 2.189, "tauc_gap_ev": 4.081, "bulk_modulus_gpa": 146.367, "shear_modulus_gpa": 60.617, "electronic_dielectric_constant": 4.624, "hse06_gap_between_levels_at_gamma_ev": 4.5, "failures": [], "structure_from_the_learned_potential": {"cubic_cell_side_angstrom": 10.584, "positions_angstrom": {"Hf": [[7.434, 0.762, 5.996], [8.87, 0.194, 2.352], [4.957, 5.587, 6.404], [9.502, 6.352, 5.627], [7.035, 7.834, 1.17], [1.684, 2.731, 8.995], [5.218, 10.369, 0.233], [3.15, 8.475, 5.481], [0.695, 2.762, 1.739], [4.678, 6.162, 9.698], [2.889, 0.153, 3.018], [5.43, 5.086, 2.868], [3.344, 7.643, 1.931], [1.757, 5.533, 3.975], [9.011, 4.95, 2.502], [7.463, 5.172, 8.751], [6.658, 8.499, 8.423], [1.848, 5.914, 7.124], [2.794, 1.342, 6.226], [6.494, 8.439, 4.385], [10.118, 8.474, 8.465], [3.988, 3.051, 0.865], [3.154, 9.584, 8.535], [1.132, 10.415, 0.401], [10.552, 10.223, 5.011], [10.473, 7.835, 2.026]], "O": [[1.571, 7.271, 5.105], [8.76, 0.441, 4.503], [6.996, 9.568, 6.832], [8.526, 5.104, 6.964], [7.151, 4.425, 1.882], [10.264, 2.608, 8.163], [10.474, 4.717, 1.056], [7.296, 1.619, 8.082], [8.374, 7.474, 8.672], [5.936, 4.846, 4.813], [8.469, 1.151, 0.393], [6.942, 9.342, 10.305], [3.707, 10.074, 6.62], [4.705, 8.283, 9.04], [5.055, 0.377, 8.883], [3.716, 1.391, 4.361], [9.912, 9.502, 0.906], [5.006, 7.507, 5.561], [10.189, 9.295, 6.616], [5.667, 4.235, 9.418], [2.078, 3.796, 0.402], [1.819, 9.089, 1.904], [6.088, 6.522, 7.865], [3.644, 6.102, 3.231], [0.703, 1.543, 5.564], [1.526, 6.511, 2.004], [2.585, 7.856, 7.403], [1.205, 9.29, 9.325], [5.799, 1.98, 0.204], [0.481, 4.823, 5.75], [4.482, 5.038, 0.973], [6.341, 4.029, 7.218], [6.252, 6.982, 2.911], [3.112, 5.262, 5.607], [10.022, 9.064, 3.479], [8.804, 2.533, 6.034], [7.138, 1.459, 2.497], [0.094, 7.15, 10.328], [10.29, 6.266, 3.619], [4.497, 2.214, 6.99], [7.47, 9.273, 2.575], [1.978, 10.103, 4.784], [4.901, 3.099, 2.721], [9.225, 2.895, 2.143], [3.685, 2.611, 9.47], [2.173, 0.87, 8.155], [0.488, 1.674, 10.378], [1.193, 4.922, 8.875], [8.164, 3.539, 9.936], [1.354, 3.72, 3.308], [9.292, 10.452, 8.744], [0.36, 0.801, 2.477], [8.518, 4.778, 4.461], [4.989, 8.328, 1.036], [0.014, 6.854, 7.321], [2.881, 6.785, 10.513], [6.651, 6.444, 10.306], [2.553, 1.636, 1.598], [3.207, 10.195, 10.558], [8.75, 6.822, 1.612], [1.934, 3.165, 7.013], [3.846, 8.871, 3.522], [4.759, 0.373, 2.175], [3.683, 5.475, 8.07], [8.038, 7.594, 5.175], [6.476, 2.313, 5.086], [6.112, 10.467, 4.606]], "Ta": [[1.213, 5.716, 0.035], [5.462, 2.392, 8.539]], "Ti": [[8.952, 1.506, 9.153], [0.041, 3.039, 6.386], [5.622, 1.446, 3.555], [7.547, 2.708, 0.942], [7.491, 3.839, 5.685]]}}, "structure_relaxed_by_dft": {"cubic_cell_side_angstrom": 10.54, "positions_angstrom": {"Hf": [[7.382, 0.817, 5.929], [8.809, 0.173, 2.319], [4.91, 5.594, 6.477], [9.514, 6.395, 5.587], [7.019, 7.803, 1.201], [1.677, 2.666, 8.961], [5.189, 10.33, 0.193], [3.1, 8.389, 5.441], [0.736, 2.7, 1.743], [4.672, 6.367, 9.691], [2.949, 0.081, 2.965], [5.436, 5.086, 2.976], [3.409, 7.459, 1.939], [1.744, 5.451, 4.006], [8.991, 4.912, 2.5], [7.449, 5.211, 8.761], [6.675, 8.572, 8.35], [1.816, 5.851, 7.168], [2.8, 1.324, 6.151], [6.435, 8.466, 4.428], [10.08, 8.439, 8.45], [4.205, 3.383, 0.617], [3.087, 9.54, 8.464], [1.167, 10.382, 0.46], [10.513, 10.159, 4.951], [10.481, 7.78, 2.018]], "O": [[1.473, 7.216, 5.097], [8.716, 0.442, 4.48], [6.96, 9.497, 6.642], [8.449, 5.168, 6.943], [7.11, 4.401, 1.898], [10.231, 2.518, 8.09], [10.463, 4.658, 1.06], [7.284, 1.602, 7.999], [8.315, 7.448, 8.614], [5.919, 4.859, 4.906], [8.438, 1.128, 0.366], [6.933, 9.312, 10.283], [3.682, 10.012, 6.543], [4.729, 8.353, 8.95], [5.113, 0.361, 8.78], [3.703, 1.422, 4.279], [9.87, 9.432, 0.907], [4.974, 7.479, 5.604], [10.179, 9.218, 6.567], [5.452, 4.2, 9.598], [2.177, 3.781, 0.428], [1.857, 8.974, 1.895], [6.049, 6.543, 7.907], [3.638, 6.027, 3.385], [0.726, 1.518, 5.497], [1.583, 6.393, 2.005], [2.557, 7.808, 7.377], [1.171, 9.286, 9.292], [5.803, 1.949, 0.162], [0.458, 4.793, 5.746], [4.449, 5.402, 1.081], [6.295, 4.029, 7.347], [6.182, 6.984, 2.932], [3.078, 5.245, 5.672], [9.959, 8.982, 3.458], [8.768, 2.562, 5.998], [7.101, 1.479, 2.456], [0.071, 7.089, 10.277], [10.282, 6.199, 3.584], [4.499, 2.192, 6.915], [7.401, 9.242, 2.605], [1.986, 10.023, 4.71], [4.827, 3.156, 2.559], [9.192, 2.875, 2.097], [3.653, 2.478, 9.393], [2.134, 0.84, 8.06], [0.431, 1.656, 10.312], [1.143, 4.818, 8.863], [8.08, 3.523, 9.845], [1.327, 3.635, 3.352], [9.138, 10.338, 8.66], [0.268, 0.774, 2.496], [8.476, 4.791, 4.455], [4.966, 8.204, 0.925], [0.013, 6.803, 7.346], [2.794, 6.859, 10.4], [6.677, 6.395, 10.306], [2.417, 1.412, 1.507], [3.21, 10.109, 10.461], [8.724, 6.78, 1.643], [1.942, 3.145, 6.981], [3.905, 8.755, 3.502], [4.788, 0.331, 2.15], [3.656, 5.502, 8.139], [7.999, 7.545, 5.114], [6.461, 2.388, 5.008], [6.042, 10.509, 4.559]], "Ta": [[1.223, 5.676, 0.044], [5.449, 2.364, 8.486]], "Ti": [[8.925, 1.469, 9.103], [0.071, 2.995, 6.329], [5.567, 1.498, 3.519], [7.532, 2.687, 0.955], [7.492, 3.904, 5.726]]}}, "run_times": ["melt and quench on the learned potential PET-MAD-S 1.6 (with VASP's single points, to correct its pressure), 6 runs (97 to 101 atoms): 3,005 to 5,341 s each on 4 vCPUs (Intel Xeon).", "r²SCAN+rVV10 relaxation in VASP, 6 runs (97 to 101 atoms): 951 to 4,821 s each on 16 vCPUs (AMD EPYC, Intel Xeon).", "r²SCAN response to a field in VASP, 4 runs (97 to 100 atoms): 890 to 2,576 s each on 16 vCPUs (AMD EPYC, Intel Xeon).", "r²SCAN+rVV10 force constants in VASP, 4 runs (97 to 100 atoms): 530 to 1,018 s each on 16 vCPUs (AMD EPYC, Intel Xeon).", "r²SCAN+rVV10 elastic constants in VASP, 6 runs (97 to 101 atoms): 1,431 to 1,927 s each on 16 vCPUs (AMD EPYC, Intel Xeon).", "HSE06 levels in VASP, 4 runs (97 to 100 atoms): 167 to 371 s each on 16 vCPUs (AMD EPYC, Intel Xeon).", "r²SCAN optical spectrum in VASP, 4 runs (97 to 100 atoms): 557 to 1,183 s each on 16 vCPUs (AMD EPYC)."]}